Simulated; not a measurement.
{"formula": "MgMnInO4", "space_group": "P4_122", "property": "magnetic ground state among collinear orders", "method": {"name": "r²SCAN+U (U = 1.7 eV on Mn)", "program": "dft", "known_error": "On oxides and halides with a U in our tests, it told rightly whether a magnet has a net moment or is an antiferromagnet in 158 of 184, missed measured ordered moments by 0.3 μB on average, and gave an order to 10 of 11 that really have none. Its competing phases and elements may have used any of our builds. Put on one zero, their energies agreed within 0.13 meV per atom in nine of ten, but about one magnetic run in fifty ended in another state."}, "notes": ["The moments are spins alone, and a site's is that within a sphere whose radius is about 0.4 of its atom's shortest bond.", "A label such as O2 counts that element's sites, in the structure's order.", "In our tests on oxides, the gap in r²SCAN with a U missed measured ones by 0.5 eV on average, and was about as often too wide as too narrow."], "caution": "Some of these results are doubtful; see the notes after them.", "values": {"magnetic_order": "antiferromagnetic", "kind_of_order_is_decided_in_this_method": true, "net_moment_μB_per_formula_unit": 0.0, "site_moments_μB": {"Mn": [3.39, -3.39], "O2": [0.03, -0.03]}, "list_of_orders": [{"order": "the ground state's order (spins opposed in none of the Mn–Mn pairs at 3.14 Å, all at 5.21 Å and all at 5.41 Å)", "energy_meV_per_magnetic_atom": -2.9}, {"order": "spins opposed in half of the Mn–Mn pairs at 3.14 Å, half at 5.21 Å and none at 5.41 Å", "energy_meV_per_magnetic_atom": -0.7}, {"order": "parallel spins", "energy_meV_per_magnetic_atom": 0}, {"order": "spins opposed in half of the Mn–Mn pairs at 3.14 Å, half at 5.21 Å and all at 5.41 Å", "energy_meV_per_magnetic_atom": 0.7}, {"order": "spins opposed in all of the Mn–Mn pairs at 3.14 Å, none at 5.21 Å and all at 5.41 Å", "energy_meV_per_magnetic_atom": 1.9}]}, "structure": {"cell": {"a": 5.961, "c": 9.115}, "sites": [["Mg", "4a", 0, 0.2462, 0], ["Mn", "4b", 0.5, 0.2441, 0], ["In", "4c", 0.2564, 0.2564, 0.375], ["O", "8d", 0.0208, 0.2599, 0.7621], ["O", "8d", 0.2606, 0.4674, 0.9911]], "relaxed_in": "r²SCAN+U (U = 1.7 eV on Mn)", "starting_structure": "a calculated one from the Open Quantum Materials Database"}, "ground_state": {"method": "r²SCAN+U", "program": "dft", "energy_above_hull_meV_per_atom": 35}, "notes_on_the_results": {"notes": ["By their coarse meshes of k-points, the list's energies can be several meV off.", "Spins are parallel out to 3.14 Å, and opposed in all of the Mn–Mn pairs at 5.21 Å and in all at 5.41 Å. The spins form (110) layers 2.2 Å apart, two up and two down.", "This is the lowest state found from seven collinear starts. The list's distances and energies, per Mn, are from rougher runs with fewer k-points, on the structure relaxed from parallel spins. With the full k-points, and relaxed only where that promised a gain, this state lies 2.9 meV per Mn below parallel spins. Relaxing this order promised next to no gain, so its structure is the one to which the parallel start relaxed. The list leaves out further states, from +2.1 up.", "The electrons with a U may settle in several states, and this is the lowest that a search found in this cell."]}}